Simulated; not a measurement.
{"formula": "VCoGe", "space_group": "Pnma", "property": "magnetic ground state among collinear orders", "method": {"name": "r²SCAN", "program": "dft", "known_error": "On metals of V to Ni other than oxides and halides in our tests, it told rightly whether a magnet has a net moment or is an antiferromagnet in 82 of 96, made strong magnets' net moments 14% too large on average, and gave moments to 13 of 22 that have no magnetic order. Its competing phases and elements may have used one too. Put on one zero, their energies agreed within 0.13 meV per atom in nine of ten, but about one magnetic run in fifty ended in another state."}, "notes": ["The moments are spins alone, and a site's is that within a sphere whose radius is about 0.4 of its atom's shortest bond.", "r²SCAN puts the magnetic metals Cr, Fe and Co too low in energy beside many of their compounds, so one that has been made can seem unstable, most of all where that element is among its competing phases.", "r²SCAN can give a metal moments that are too large, or that the real one lacks, and can choose the wrong order.", "r²SCAN's large moments on V made several metals' volumes over 5% too large in our tests."], "caution": "Some of these results are doubtful; see the notes after them.", "structure": {"cell": {"a": 5.965, "b": 3.775, "c": 6.912}, "sites": [["V", "4c", 0.0232, 0.25, 0.1863], ["Co", "4c", 0.1481, 0.25, 0.5507], ["Ge", "4c", 0.264, 0.25, 0.8761]], "relaxed_in": "r²SCAN", "starting_structure": "a calculated one from the Materials Project"}, "values": {"magnetic_order": "antiferromagnetic", "kind_of_order_is_decided_in_this_method": true, "net_moment_μB_per_formula_unit": 0.0, "site_moments_μB": {"V": [1.51, -1.51], "Co": [0.64, -0.64]}, "list_of_orders": [{"order": "spins opposed in half of the Co–V pairs at 2.59 Å, none of the Co–Co pairs at 2.76 Å and none at 3.98 Å (0.2 to 0.6 μB on Co)", "energy_meV_per_magnetic_atom": -22}, {"order": "spins opposed in none of the Co–V pairs at 2.59 Å, all of the Co–Co pairs at 2.76 Å and none at 3.98 Å (0.3 μB on Co)", "energy_meV_per_magnetic_atom": -19.6}, {"order": "the ground state's order (spins opposed in all of the Co–V pairs at 2.59 Å, half of the Co–Co pairs at 2.76 Å and all at 3.98 Å)", "energy_meV_per_magnetic_atom": -18.2}, {"order": "parallel spins (1.2 μB on V and 0.8 μB on Co)", "energy_meV_per_magnetic_atom": 0}, {"order": "Co opposed to V (spins opposed in all of the Co–V pairs at 2.59 Å, none of the Co–Co pairs at 2.76 Å and none at 3.98 Å) (0.9 μB on V and 0.8 μB on Co)", "energy_meV_per_magnetic_atom": 55}]}, "ground_state": {"method": "r²SCAN", "program": "dft", "energy_above_hull_meV_per_atom": 97}, "notes_on_the_results": {"notes": ["By their coarse meshes of k-points, the list's energies can be several meV off.", "The crystal lies 97 meV per atom above another structure of this formula, one from Alexandria in space group F-43m.", "Spins are opposed in all of the Co–V pairs at 2.63 Å and in half of the Co–Co pairs at 2.68 Å.", "This is the lowest state found from 53 collinear starts. The list's distances and energies, per V or Co atom, are from rougher runs with fewer k-points, on the structure relaxed from parallel spins. With the two compared states relaxed and with the full k-points, this state lies 36 meV per V or Co atom below parallel spins. The order that is lowest in the list ends 5.1 meV per V or Co atom above this one. The list leaves out further states, from −15.7 up.", "In its magnetic order, a distortion strains the crystal by up to 0.5% and shifts atoms by up to 0.02 Å, which is averaged out in the structure that is given."]}}